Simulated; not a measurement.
{"formula": "Ti2O3", "space_group": "R-3c", "property": "sound speeds, the Debye temperature, and rough estimates of the thermal conductivity", "method": {"name": "Christoffel's equation for sound, starting from the crystal as relaxed in SCAN", "program": "VASP 6.6.1", "run_in": "SCAN", "by_quantity": ["Debye temperature, longitudinal speed of sound, transverse speed of sound: SCAN, from the elastic constants"], "in_general": "The elastic constants, from strained cells in the ground state's own method, give the speeds and the Debye temperature. Cahill's model gives the conductivity of a glass, and Slack's formula a rough one for the crystal, with no scattering calculated and the anharmonicity guessed from Poisson's ratio. In our test on 51 measured crystals, with r²SCAN's elastic constants, Slack's was typically off by a factor of 2.6, either way. The ground state's own program gives the stresses. Our own scripts fit the elastic constants to them, and apply the published formulas."}, "values": {"longitudinal_sound_speed_of_a_polycrystal_in_km/s": 8.81, "shear_sound_speed_of_a_polycrystal_in_km/s": 4.52, "Debye_mean_of_the_sound_speeds_in_km/s": 5.05, "highest_sound_speed_in_any_direction_in_km/s": 9.05, "lowest_sound_speed_in_any_direction_in_km/s": 4.02, "acoustic_impedance_of_a_polycrystal_in_MRayl": 41.0, "Debye_temperature_from_the_elastic_constants_in_K": 693, "least_lattice_thermal_conductivity_at_300_K_by_Cahill's_model_in_W/(m_K)": 1.49, "lattice_thermal_conductivity_at_300_K_by_Slack's_formula_in_W/(m_K)": null}, "structure": {"cell": {"a": 5.09, "c": 13.715}, "sites": [["Ti", "12c", 0, 0, 0.1561], ["O", "18e", 0.3153, 0, 0.25]], "relaxed_in": "SCAN", "starting_structure": "a measured one from the Crystallography Open Database"}, "notes_on_the_results": {"notes": ["Sound, from the elastic constants by VASP's SCAN: in a polycrystal 8.81 km/s lengthwise and 4.52 in shear, from a bulk modulus of 234 GPa, a shear modulus of 95.2 GPa and a density of 4.65 g/cm³. Its acoustic impedance is 41.0 MRayl.", "The three waves' speeds in km/s are 8.75, 4.92 and 4.52 along a; 8.29, 4.89 and 4.89 along c. Over all directions they range from 4.02 to 9.05.", "Debye temperature: 693 K, from a mean speed of 5.05 km/s, which is over the single crystal's directions and weights the slowest waves most.", "Cahill's model gives 1.49 W/(m K) at 300 K for the conductivity that its lattice would have as a glass, which is roughly the least that it could have.", "In SCAN it is a metal, whose electrons carry and scatter heat, so Slack's estimate is left out."]}, "run_times": {"this_calculation": ["The learned potential PET-OMat, finite-difference Hessian to precondition DFT's relaxation, 4 runs (10 atoms): 11 to 12 s each on 4 vCPUs (AMD EPYC), summing to 47 s.", "VASP, SCAN relaxation in a fixed cell for the elastic constants, 4 runs (10 atoms, 12×12×12 k-mesh): from 24 min (5 steps) to 33 min (6 steps) on 32 vCPUs (AMD EPYC), summing to 1.8 h.", "Together these used 59 vCPU-hours."]}}